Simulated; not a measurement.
{"formula": "Au5Zn2", "space_group": "Ibam", "property": "optical response and colour of a metal", "method": {"name": "r²SCAN", "program": "dft", "known_error": "In our tests on 21 metals, its reflectance near 633 nm missed the measured one by 4 percentage points in the median, but by 19 to 28 in copper, TiN and AuAl₂, and in an earlier test by 38 in VN."}, "notes": ["The spectrum is that of independent particles, without local fields or spin–orbit coupling. The free electrons' damping isn't calculated, but taken as 0.1 eV. The transitions between bands are smeared by 0.1 eV, and their lifetimes, which would smooth peaks and dips, are left out.", "A reflectance is a flat surface's at normal incidence, and the colour is that of its mirror reflection in daylight. They and ε are means over polarisations. The film is free-standing and has that mean ε, and the sunlight is AM1.5G. The sphere is far smaller than the wavelength, and a value for a range is a mean over photon energy.", "r²SCAN puts the filled d bands of Au too high, so any transitions from them begin too low, in a true metal by some tenths of an eV.", "The lowest plasmon is taken as the first energy at which ε₁ rises through zero with an ε₂ under 2, or under 5 if that zero is sharp."], "values": {"unscreened_plasma_energy_of_free_electrons_eV": 6.03, "least_unscreened_plasma_energy_over_polarisations_eV": 5.31, "polarisation_of_plasmon_and_onset": "along a", "lowest_plasmon_eV": null, "interband_onset_eV": null, "reflectance_percent": {"450 nm": 65, "550 nm": 69, "633 nm": 75, "650 nm": 76}, "permittivity_at_633_nm": {"ε1": -15, "ε2": 12}, "interband_ε2": {"0.5 eV": 131, "0.75 eV": 68, "1 eV": 48, "1.25 eV": 30, "1.5 eV": 22, "2 eV": 12, "3 eV": 6.9, "5 eV": 4.6}, "plasmonic_quality_−ε1/ε2_at_633_nm": 1.2, "colour_CIELAB": {"L*": 87, "a*": 1, "b*": 4, "C*": 4}, "sunlight_absorbed_by_an_opaque_piece_percent": 24, "daylight_through_a_10_nm_film_percent": 29, "width_of_hyperbolic_range_eV": 0.0, "absorption_of_a_small_sphere_in_water_um2_per_um3": {"400 to 700 nm": 21, "700 to 1350 nm": 2.5}, "mean_interband_ε2_from_800_to_2500_nm": 53}, "structure": {"cell": {"a": 6.806, "b": 12.554, "c": 5.515}, "sites": [["Au", "4a", 0, 0, 0.25], ["Au", "8g", 0, 0.2309, 0.25], ["Au", "8j", 0.1571, 0.4134, 0], ["Zn", "8j", 0.2269, 0.6223, 0]], "relaxed_in": "r²SCAN", "starting_structure": "a calculated one from the Alexandria database"}, "ground_state": {"method": "r²SCAN", "program": "dft", "energy_above_hull_meV_per_atom": 19, "magnetic_order": "none"}, "notes_on_the_results": {"notes": ["The free electrons' plasma energy is 6.03 eV (6.4 along a, 6.3 along b and 5.3 along c). The plasmon is given for light polarised along a, where the crystal conducts best. That polarisation's ε₁ first rises through zero at 6.30 eV, but with an ε₂ of 3.9 that is too damped to count as a plasmon. With such a loss a zero counts only if its width is under a fifth of its energy, and this one's width is more than that energy. That polarisation has no plasmon up to 22 eV.", "For light polarised along a, the ε₂ of the transitions between bands is already over 1 at 0.3 eV, the lowest energy that is looked at, so no onset is given.", "At 633 nm, by axis, ε is −18 + 10i along a, −14 + 11i along b and −11 + 16i along c. Depending on the polarisation, it reflects 81% along a, 75% along b and 67% along c, a contrast of 14 points.", "The absorption of a small sphere of it in water has no strong, clear peak between 0.5 and 5 eV, but rises to 92 μm² per μm³ by 5 eV. The sphere's plasmon needs ε₁ near −3.5 and a small ε₂.", "From 6.15 eV to 7.32 eV, ε₁ is negative for one polarisation and positive for another. But to count as hyperbolic it has to be larger in size than ε₂ in both, and no such range is 0.05 eV wide. Within that stretch it comes nearest at 6.48 eV, where ε is 0.19 + 3.8i along a, 0.13 + 4.0i along b and −0.20 + 3.9i along c."]}, "run_times": {"this_property": ["r²SCAN single point with independent-particle optics (14 atoms, 256 k-points, 191 bands, k·p interpolation between the k-points): 4.3 min on 4 vCPUs (Intel Xeon)."]}}